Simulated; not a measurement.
{"formula": "Y3Co3Ni", "space_group": "Cmcm", "property": "orbital make-up of the electronic states", "method": {"name": "r²SCAN, with Löwdin's projections of the states", "program": "our DFT code", "known_error": "In our tests on 61 crystals, our DFT code and VASP agreed within 0.05 eV on a centre and 1 point on a share nine times in ten, but another choice of orbitals often changes a share by 10 to 60% of itself, and typically moves a centre by 0.1 eV, or by 0.3 for an early metal's d and 0.7 for a metal's p."}, "notes": ["Our DFT code projects the states on free atoms' orbitals, made orthogonal by Löwdin's method, and our own script averages over energy, so counts and shares are approximate.", "A shell's centre is the mean energy of the middle 80% of its filled states, over all its element's atoms, and its marks are the means around their 10% and 90% points. Its count includes its share of the bonds, so a formally empty shell has one too.", "Energies are from the Fermi level, and states are counted down to −12 eV, or −17 for Y 4d. A shell may have gaps between its marks, so its centre is a mean and needn't be a level. Weight in a distant band can pull a mark far out, and the centre too.", "Densities of states are of both spins, and are converged to about 5%, except beside narrow peaks and in dips. Those at the Fermi level are averaged over about 0.1 eV, so beside a steep edge they take in its tail.", "The rest of the states lies in shells that aren't named, such as most elements' outer s, or in no orbital, as between the atoms. Most metals' empty p shells aren't projected on, so their neighbours' counts and shares take in part of that weight.", "The d shell of Y is wide enough to take in part of the neighbours' states, so its weight in the filled states and at the Fermi level can be too high.", "The remaining notes are on the crystal's structure and ground state.", "r²SCAN puts the magnetic metals Cr, Fe and Co too low in energy beside many of their compounds, so one that has been made can seem unstable, most of all where that element is among its competing phases.", "r²SCAN can give a metal moments that are too large, or that the real one lacks, and can choose the wrong order."], "values": {"filled_shells": {"Y 4d": {"electrons_per_atom": 2.2, "centre_eV": -2.05, "lower_mark_eV": -3.9, "upper_mark_eV": -0.4}, "Co 3d": {"electrons_per_atom": 7.8, "centre_eV": -2.23, "lower_mark_eV": -3.7, "upper_mark_eV": -0.8}, "Ni 3d": {"electrons_per_atom": 8.8, "centre_eV": -2.2, "lower_mark_eV": -3.4, "upper_mark_eV": -1.0}}, "states_at_the_fermi_level_per_eV_per_atom": 0.69, "mean_states_per_eV_per_atom_in_ranges_from_the_fermi_level": {"−1.5 to 0 eV": 1.03, "−0.3 to 0 eV": 0.74, "0 to 0.3 eV": 0.78, "0 to 1.5 eV": 1.06}, "shares_at_the_fermi_level_percent": {"Co 3d": 35, "Y 4d": 31, "Ni 3d": 18, "the rest": 16}, "states_at_the_fermi_level_per_eV_per_atom_of_its_element": {"Y 4d": 0.5, "Co 3d": 0.56, "Ni 3d": 0.87}}, "structure": {"cell": {"a": 4.267, "b": 9.96, "c": 12.185}, "sites": [["Y", "4c", 0, 0.02, 0.25], ["Y", "8f", 0, 0.2698, 0.604], ["Co", "4c", 0, 0.3265, 0.25], ["Co", "8f", 0, 0.4379, 0.0849], ["Ni", "4a", 0, 0, 0]], "relaxed_in": "r²SCAN", "starting_structure": "a calculated one from the Alexandria database"}, "ground_state": {"method": "r²SCAN", "program": "our DFT code", "energy_above_hull_meV_per_atom": 66, "magnetic_order": "antiferromagnetic"}, "notes_on_the_results": {"notes": ["Within 1.5 eV of the Fermi level the density of states, per eV and atom and averaged over about 0.1 eV, is highest (1.53) at +0.85 eV. Within 1.5 eV of the Fermi level it is lowest (0.62) at +0.35 eV."]}, "run_times": {"this_property": ["Our DFT code, r²SCAN single point with density of states (28 atoms, 96 k-points, 630-point k-mesh for the density of states, spin-polarised): 10 min on 16 vCPUs (AMD EPYC)."]}}